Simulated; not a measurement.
{"formula": "Cu2Au6Zn", "space_group": "P4_2/mnm", "property": "relaxed structure and formation energy", "method": {"name": "r²SCAN", "program": "dft", "known_error": "On alloys and other crystals with few anions or none in our tests, it missed measured formation enthalpies by 0.05 eV per atom and volumes by 1.5% on average. Its competing phases and elements may have used any of our builds. Put on one zero, their energies agreed within 0.13 meV per atom in nine of ten, but about one magnetic run in fifty ended in another state."}, "notes": ["A learned potential took the relaxation's first steps, and DFT finished it. No distortion of lower symmetry was looked for, except any that an order of spins or orbitals brings, so the crystal may be unstable against one.", "The values with spin–orbit coupling rest on a further run, with no atom moved. All the others leave it out.", "The hull is built from a list of measured and predicted phases of these elements, in the same method. Most of those were relaxed by a learned potential and then loosely by DFT, which in a few left the potential's cell as it was.", "In our tests the cohesive energies of 22 transition metals missed by 0.4 eV per atom on average, and a compound carries its elements' errors in proportion.", "The states at the Fermi level are averaged over about 0.1 eV.", "A label such as Au1 counts that element's sites, in the structure's order.", "The formation energy is relative to fcc Cu, fcc Au and hcp Zn."], "structure": {"cell": {"a": 8.342, "c": 4.086}, "sites": [["Cu", "4f", 0.3157, 0.3157, 0], ["Au", "4g", 0.3579, 0.6421, 0], ["Au", "8i", 0.0141, 0.6769, 0], ["Zn", "2a", 0, 0, 0]], "relaxed_in": "r²SCAN", "before_relaxation": {"source": "a calculated one from the Alexandria database", "space_group": "P4_2/mnm", "cell": {"a": 8.352, "c": 4.23}, "sites": [["Cu", "4f", 0.3134, 0.3134, 0], ["Au", "4g", 0.3606, 0.6394, 0], ["Au", "8i", 0.0159, 0.676, 0], ["Zn", "2a", 0, 0, 0]]}}, "values": {"formation_energy_eV_per_atom": -0.09, "energy_above_hull_meV_per_atom": 5, "cohesive_energy_eV_per_atom": 3.4, "band_gap_eV": 0.0, "states_at_fermi_level_per_eV_per_atom": 0.32, "unenhanced_sommerfeld_coefficient_mJ_per_K2_per_mol_of_atoms": 0.74, "density_g_per_cm3": 16.05, "volume_Å3_per_atom": 15.8, "magnetic_order": "none", "formation_energy_with_spin_orbit_eV_per_atom": -0.096, "band_gap_with_spin_orbit_eV": 0.0, "states_at_fermi_level_with_spin_orbit_per_eV_per_atom": 0.33, "dimensions_of_bonding": 3, "is_polar": false, "nearest_neighbours_Å": {"Au–Zn": 2.64, "Cu–Au": 2.74}, "neighbours": {"Cu": "10 Au (4 at 2.74, 4 at 2.75 and 2 at 2.89 Å) and 2 Zn at 2.98 Å [cuboctahedron]", "Au1": "2 Zn at 2.64 Å, 4 Cu (2 at 2.75 and 2 at 2.89 Å) and 6 Au (4 at 2.86 and 2 at 2.88 Å) [cuboctahedron]", "Au2": "1 Zn at 2.70 Å, 3 Cu (2 at 2.74 and 1 at 2.75 Å) and 8 Au at 2.86 to 2.96 Å [cuboctahedron]", "Zn": "8 Au (4 at 2.64 and 4 at 2.70 Å) and 4 Cu at 2.98 Å [cuboctahedron]"}, "lowest_mixture_of_other_formulas": [{"formula": "Cu2Au3", "space_group": "I4/mmm", "share_of_atoms": 0.556, "formation_energy_eV_per_atom": -0.05, "structure_is_from": "Alexandria"}, {"formula": "Au3Zn", "space_group": "Cmce", "share_of_atoms": 0.444, "formation_energy_eV_per_atom": -0.149, "structure_is_from": "the Materials Project"}], "energy_above_that_mixture_meV_per_atom": 4}, "notes_on_the_results": {"notes": ["The crystal lies 5 meV per atom above another structure of this formula, one built by analogy with a form of Pd₆Cu₂Zn, in space group Fmmm. That structure has a formation energy of −0.095 eV per atom and 15.8 Å³ per atom, and is listed with 9 atoms in its primitive cell. On its own mesh of k-points, that structure's gap is zero in r²SCAN.", "The relaxed crystal is itself among the listed phases, one from Alexandria.", "No lower state came from starting with parallel spins."]}, "run_times": {"relaxation_and_ground_state": ["The learned potential PET-MAD, first guess at the structure, which DFT may not use (18 atoms): 15 s on 4 vCPUs (AMD EPYC).", "r²SCAN single point, 5 runs (18 atoms): from 20 s (32 k-points, spin-polarised) to 52 s (300 k-points) on 4 vCPUs (Intel Xeon), summing to 3.0 min.", "r²SCAN relaxation, 2 runs (18 atoms): 14 s (300 k-points, 5 steps) and 26 s (160 k-points, 7 steps) on 16 vCPUs.", "r²SCAN single point with band energies (18 atoms, 160 k-points, bands at 103 k-points): 26 s on 16 vCPUs (Intel Xeon).", "r²SCAN single point with density of states (18 atoms, 64 k-points, 512-point k-mesh for the density of states): 16 s on 16 vCPUs (Intel Xeon).", "r²SCAN+SOC single point with density of states (18 atoms, 64 k-points, 512-point k-mesh for the density of states): 72 s on 16 vCPUs (Intel Xeon).", "Together these used 54 vCPU-minutes."]}}